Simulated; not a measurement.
{"formula": "TlPbInBr6", "space_group": "P-31c", "property": "orbital make-up of the electronic states", "method": {"name": "r²SCAN+rVV10, with Löwdin's projections of the states", "program": "our DFT code", "known_error": "In our tests on 61 crystals, our DFT code and VASP agreed within 0.05 eV on a centre and 1 point on a share nine times in ten, but another choice of orbitals often changes a share by 10 to 60% of itself, and typically moves a centre by 0.1 eV, or by 0.3 for an early metal's d and 0.7 for a metal's p."}, "notes": ["Our DFT code projects the states on free atoms' orbitals, made orthogonal by Löwdin's method, and our own script averages over energy, so counts and shares are approximate.", "A shell's centre is the mean energy of the middle 80% of its filled states, over all its element's atoms, and its marks are the means around their 10% and 90% points. Its count includes its share of the bonds, so a formally empty shell has one too.", "Energies are from the valence-band top, and states are counted down to −17 eV. A shell may have gaps between its marks, so its centre is a mean and needn't be a level. Weight in a distant band can pull a mark far out, and the centre too.", "The shares of the highest filled and the lowest empty state are means over any states that are degenerate with them. Those within 0.3 eV can differ, since a flatter band nearby can outweigh that state.", "The rest of the states lies in shells that aren't named, such as most elements' outer s, or in no orbital, as between the atoms.", "These states are calculated without spin–orbit coupling, which would split Br 4p, In 5p, Pb 6p and Tl 6p.", "The remaining notes are on the crystal's structure and ground state.", "Without spin–orbit coupling, the gap in r²SCAN+rVV10 of a halide of Tl or Pb is typically about 10% too narrow."], "values": {"filled_shells": {"Tl 6s": {"electrons_per_atom": 2.0, "centre_eV": -3.41, "lower_mark_eV": -4.9, "upper_mark_eV": -0.4}, "Tl 6p": {"electrons_per_atom": 0.8, "centre_eV": null, "lower_mark_eV": null, "upper_mark_eV": -1.4}, "Pb 6s": {"electrons_per_atom": 2.0, "centre_eV": -6.51, "lower_mark_eV": -7.5, "upper_mark_eV": -0.6}, "Pb 6p": {"electrons_per_atom": 1.3, "centre_eV": null, "lower_mark_eV": null, "upper_mark_eV": -1.7}, "In 5s": {"electrons_per_atom": 0.9, "centre_eV": -6.13, "lower_mark_eV": -14.0, "upper_mark_eV": -4.8}, "In 5p": {"electrons_per_atom": 1.5, "centre_eV": null, "lower_mark_eV": null, "upper_mark_eV": -2.5}, "Br 4p": {"electrons_per_atom": 5.4, "centre_eV": -1.83, "lower_mark_eV": -3.8, "upper_mark_eV": -0.8}}, "shares_within_0.3_eV_of_the_valence_band_top_percent": {"Br 4p": 73, "Tl 6s": 15, "Pb 6s": 9, "the rest": 1}, "shares_within_0.3_eV_of_the_conduction_band_bottom_percent": {"In 5s": 45, "Br 4p": 37, "Tl 6p": 9, "Pb 6p": 1, "the rest": 8}, "shares_of_the_highest_filled_state_percent": {"Br 4p": 74, "Pb 6s": 13, "Tl 6s": 12, "In 5s": 1, "the rest": 1}, "shares_of_the_lowest_empty_state_percent": {"In 5s": 42, "Br 4p": 33, "Tl 6p": 16, "the rest": 8}}, "structure": {"cell": {"a": 7.454, "c": 13.382}, "sites": [["Tl", "2b", 0, 0, 0], ["Pb", "2c", "1/3", "2/3", 0.25], ["In", "2d", "2/3", "1/3", 0.25], ["Br", "12i", 0.034, 0.3841, 0.6307]], "relaxed_in": "r²SCAN+rVV10", "starting_structure": "a calculated one from the Alexandria database"}, "ground_state": {"method": "r²SCAN+rVV10", "program": "our DFT code", "energy_above_hull_meV_per_atom": 47, "magnetic_order": "none"}, "notes_on_the_results": {"notes": ["Part of Tl 6p lies far down, among the s bands, which pull its lower mark down to −14.4 eV, and can pull its centre too, which comes out at −4.24 eV, so neither is given as a value.", "Part of Pb 6p lies far down, among the s bands, which pull its lower mark down to −13.5 eV, and can pull its centre too, which comes out at −3.61 eV, so neither is given as a value.", "Part of In 5p lies far down, among the s bands, which pull its lower mark down to −14.3 eV, and can pull its centre too, which comes out at −6.71 eV, so neither is given as a value."]}, "run_times": {"this_property": ["Our DFT code, r²SCAN+rVV10 single point with density of states (18 atoms, 48 k-points, 405-point k-mesh for the density of states): 43 s on 16 vCPUs (Intel Xeon)."]}}